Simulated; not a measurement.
{"formula": "BaZn2P2", "space_group": "P-3m1", "property": "electric field gradients and quadrupole couplings", "method": {"name": "r²SCAN", "program": "dft", "known_error": "In our tests on 74 crystals, 83 quadrupole couplings of various elements lay typically 10% from the measured ones, and within 25% four times in five, though small ones can be far off."}, "notes": ["The gradients are for atoms at rest. Vzz is the tensor's principal value of largest size. A coupling is the size of eQVzz/h, for the isotope's tabulated quadrupole moment Q (Stone, IAEA, INDC(NDS)-0833, 2021)."], "caution": "The crystal's structure or ground state is in some doubt; see the notes after the results.", "values": {"sites": {"Ba": {"Vzz_1e21_V_per_m2": -7.95, "asymmetry": 0.0, "isotope": "137Ba", "quadrupole_coupling_size_MHz": 45.4, "highest_NQR_line_MHz": 22.7}, "Zn": {"Vzz_1e21_V_per_m2": 0.78, "asymmetry": 0.0, "Vzz_axis": "along c (towards a neighbouring P)", "isotope": "67Zn", "quadrupole_coupling_size_MHz": 2.3, "highest_NQR_line_MHz": 0.691}, "P": {"Vzz_1e21_V_per_m2": -1.49, "asymmetry": 0.0}}}, "structure": {"cell": {"a": 4.139, "c": 7.444}, "sites": [["Ba", "1a", 0, 0, 0], ["Zn", "2d", "1/3", "2/3", 0.3759], ["P", "2d", "1/3", "2/3", 0.7119]], "relaxed_in": "r²SCAN", "starting_structure": "a calculated one from the Open Quantum Materials Database"}, "ground_state": {"method": "r²SCAN", "program": "dft", "energy_above_hull_meV_per_atom": 43, "magnetic_order": "none"}, "notes_on_the_results": {"notes": ["The remaining notes are on the crystal's structure and ground state.", "The crystal lies 43 meV per atom above another structure of this formula, one built by analogy with a form of BaZn₂As₂, in space group Pnma.", "At its size, the gap in r²SCAN is typically 20 to 40% too narrow, by our tests, and can be under half the real one."]}, "run_times": {"this_property": ["r²SCAN single point with electric field gradients (5 atoms, 405 k-points): 6 s on 4 vCPUs (AMD EPYC)."]}}